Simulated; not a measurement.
{"formula": "Na2AgInBr6", "space_group": "R3", "property": "orbital make-up of the electronic states", "method": {"name": "r²SCAN+rVV10, with Löwdin's projections of the states", "program": "our DFT code", "known_error": "In our tests on 61 crystals, our DFT code and VASP agreed within 0.05 eV on a centre and 1 point on a share nine times in ten, but another choice of orbitals often changes a share by 10 to 60% of itself, and typically moves a centre by 0.1 eV, or by 0.3 for an early metal's d and 0.7 for a metal's p."}, "notes": ["Our DFT code projects the states on free atoms' orbitals, made orthogonal by Löwdin's method, and our own script averages over energy, so counts and shares are approximate.", "A shell's centre is the mean energy of the middle 80% of its filled states, over all its element's atoms, and its marks are the means around their 10% and 90% points. Its count includes its share of the bonds, so a formally empty shell has one too.", "Energies are from the valence-band top, and states are counted down to −12 eV, or −17 for In 5s, In 5p and Br 4p. A shell may have gaps between its marks, so its centre is a mean and needn't be a level. Weight in a distant band can pull a mark far out, and the centre too.", "The shares of the highest filled and the lowest empty state are means over any states that are degenerate with them. Those within 0.3 eV can differ, since a flatter band nearby can outweigh that state.", "The rest of the states lies in shells that aren't named, such as most elements' outer s, or in no orbital, as between the atoms. Most metals' empty p shells aren't projected on, so their neighbours' counts and shares take in part of that weight.", "These states are calculated without spin–orbit coupling, which would split Br 4p and In 5p.", "The remaining notes are on the crystal's structure and ground state.", "r²SCAN+rVV10 puts Cu's and Ag's filled d levels too high, so such a compound's gap is typically 1 to 2 eV too narrow, and can close."], "structure": {"cell": {"a": 7.16, "c": 19.015}, "sites": [["Na", "3a", 0, 0, 0], ["Na", "3a", 0, 0, 0.4907], ["Ag", "3a", 0, 0, 0.1964], ["In", "3a", 0, 0, 0.688], ["Br", "9b", 0.0037, 0.3745, 0.4323], ["Br", "9b", 0.0403, 0.6825, 0.2674]], "relaxed_in": "r²SCAN+rVV10", "starting_structure": "a calculated one from the Alexandria database"}, "values": {"filled_shells": {"Ag 4d": {"electrons_per_atom": 9.9, "centre_eV": -1.94, "lower_mark_eV": -3.1, "upper_mark_eV": -0.4}, "In 5s": {"electrons_per_atom": 0.9, "centre_eV": -6.02, "lower_mark_eV": -13.2, "upper_mark_eV": -3.9}, "In 5p": {"electrons_per_atom": 1.5, "centre_eV": null, "lower_mark_eV": null, "upper_mark_eV": -1.9}, "Br 4p": {"electrons_per_atom": 5.5, "centre_eV": -1.88, "lower_mark_eV": -3.6, "upper_mark_eV": -0.7}}, "shares_within_0.3_eV_of_the_valence_band_top_percent": {"Br 4p": 62, "Ag 4d": 35, "In 5p": 1, "the rest": 2}, "shares_within_0.3_eV_of_the_conduction_band_bottom_percent": {"In 5s": 37, "Br 4p": 30, "the rest": 33}, "shares_of_the_highest_filled_state_percent": {"Br 4p": 63, "Ag 4d": 35, "the rest": 1}, "shares_of_the_lowest_empty_state_percent": {"In 5s": 35, "Br 4p": 26, "the rest": 39}}, "ground_state": {"method": "r²SCAN+rVV10", "program": "our DFT code", "energy_above_hull_meV_per_atom": 23, "magnetic_order": "none"}, "notes_on_the_results": {"notes": ["Part of In 5p lies far down, among the s bands, which pull its lower mark down to −14.2 eV, and can pull its centre too, which comes out at −6.68 eV, so neither is given as a value."]}, "run_times": {"this_property": ["Our DFT code, r²SCAN+rVV10 single point with density of states (10 atoms, 5×5×5 k-mesh, 10×10×10 k-mesh for the density of states): 56 s on 16 vCPUs (Intel Xeon)."]}}